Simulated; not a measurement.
{"formula": "Mg6CdZnO8", "space_group": "P4/mmm", "property": "lattice thermal conductivity", "of": {"temperature_K": 300}, "method": {"name": "the phonons' Boltzmann equation with three-phonon, four-phonon and isotope scattering, and wave-like tunnelling between branches, on forces from r²SCAN", "program": "The DFT code, phono3py 4.13 and FourPhonon 1.3, with our own scripts for the force constants", "known_error": "In our test of r²SCAN near 300 K on 44 crystals that are bonded in three dimensions, it lay typically 13% above single crystals' measured values and 50% above polycrystals', and one in ten was off by a factor of 2."}, "notes": ["Mg and Cd are ordered here on sites with like surroundings, over which a real sample may mix them at random. The conductivity is the ordered model's. Scattering by disorder is left out, so the disordered alloy's may be several times lower, above all where it mixes unlike masses.", "The conductivity is a mean over directions, for the perfect lattice as it is at 0 K, whether or not that survives to this temperature.", "The force constants were fitted to the forces in 68 randomly displaced supercells, with Born charges found by perturbation theory with r²SCAN.", "The strongest bonds set the cubic forces' share, which says little of a loosely held atom.", "The carriers' medians are weighted by the heat that each mode carries, and that of the free path needn't be the product of the other two. These medians follow whichever modes still carry the heat, so more scattering can raise them.", "Branches are counted from the lowest at each wavevector.", "The phonons' mesh has 405 wavevectors, and a listed mode's share of the heat is that of all its equivalent wavevectors together. The modes nearest Γ also stand for the longer waves that the mesh misses, so their shares, and those of the lowest frequencies, depend on the mesh.", "Tunnelling between branches is in the conductivity, and is left out of the shares of the heat and of the medians.", "The grains' walls are taken to scatter every phonon. The values by axis within one grain have the bulk crystal's tunnelling.", "This cell is nearly made up of copies of a smaller one, whose branches it folds together, so tunnelling's share isn't settled. In our test, on structures that a learned potential relaxed and with its forces, practically pure MgO, Si and AlN in cells of 16 to 64 atoms got 11 to 25% less conductivity than in their own cells, and up to 22% of it counted as tunnelling, against under 1%.", "An element's sites are numbered in the order in which the structure lists them.", "Wavevectors q are in the reciprocal axes of the conventional cell.", "The remaining notes are on the crystal's structure and ground state.", "The gap of an oxide of Zn, Cd, In or tetravalent Sn in r²SCAN is often half the real one."], "structure": {"cell": {"a": 4.32, "c": 8.57}, "sites": [["Mg", "1a", 0, 0, 0], ["Mg", "1b", 0, 0, 0.5], ["Mg", "4i", 0, 0.5, 0.2565], ["Cd", "1c", 0.5, 0.5, 0], ["Zn", "1d", 0.5, 0.5, 0.5], ["O", "2e", 0, 0.5, 0.5], ["O", "2f", 0, 0.5, 0], ["O", "2g", 0, 0, 0.25], ["O", "2h", 0.5, 0.5, 0.2651]], "relaxed_in": "r²SCAN", "starting_structure": "a calculated one from the Materials Project"}, "values": {"conductivity_W_per_m_K": 11, "conductivity_by_axis_W_per_m_K": {"a": 12, "b": 12, "c": 11}, "isotopically_pure_conductivity_W_per_m_K": 12, "conductivity_in_100_nm_grains_W_per_m_K": 6.1, "conductivity_by_axis_within_one_100_nm_grain_W_per_m_K": {"a": 6.4, "b": 6.4, "c": 5.5}, "frequency_below_which_heat_is_carried_in_100_nm_grains_cm-1": {"50%": 123, "90%": 350}, "percent_of_heat_by_the_lowest_three_branches_in_100_nm_grains": 51, "lattice_thermal_diffusivity_mm2_per_s": 3.4, "isochoric_heat_capacity_MJ_per_m3_K": 3.28, "heat_carriers": {"median_free_path_nm": 64, "median_speed_km_per_s": 4.5, "median_lifetime_ps": 16, "percent_of_heat_capacity_that_carries_half_the_heat": 0.31}, "frequency_below_which_heat_is_carried_cm-1": {"50%": 65, "90%": 277}, "percent_of_heat_by_frequency_cm-1": {"0 to 50": 34, "50 to 100": 31, "100 to 150": 12, "150 to 200": 4, "200 to 250": 6, "250 to 300": 4, "300 to 350": 3, "350 to 400": 2, "over 400": 3}, "percent_of_heat_by_branch": {"1": 25, "2": 36, "3": 12, "4": 2, "5": 3, "6": 1, "7 to 48": 19}, "modes_that_carry_the_most_heat": [{"branch": 1, "at": "q = (1/9, 0, 0)", "equivalent_wavevectors": 4, "frequency_cm-1": 42, "speed_km_per_s": 4.6, "lifetime_ps": 130, "percent_of_heat": 13.0}, {"branch": 2, "at": "q = (1/9, 0, 0)", "equivalent_wavevectors": 4, "frequency_cm-1": 43, "speed_km_per_s": 4.7, "lifetime_ps": 94, "percent_of_heat": 9.7}, {"branch": 2, "at": "q = (1/9, 0, 1/5)", "equivalent_wavevectors": 8, "frequency_cm-1": 56, "speed_km_per_s": 4.5, "lifetime_ps": 57, "percent_of_heat": 8.8}, {"branch": 1, "at": "q = (0, 0, 1/5)", "equivalent_wavevectors": 2, "frequency_cm-1": 39, "speed_km_per_s": 4.8, "lifetime_ps": 120, "percent_of_heat": 5.4}, {"branch": 2, "at": "q = (0, 0, 1/5)", "equivalent_wavevectors": 2, "frequency_cm-1": 39, "speed_km_per_s": 4.8, "lifetime_ps": 120, "percent_of_heat": 5.4}, {"branch": 3, "at": "q = (1/9, 0, 1/5)", "equivalent_wavevectors": 8, "frequency_cm-1": 91, "speed_km_per_s": 7.1, "lifetime_ps": 8.6, "percent_of_heat": 3.2}, {"branch": 2, "at": "q = (1/9, 1/9, 0)", "equivalent_wavevectors": 4, "frequency_cm-1": 60, "speed_km_per_s": 4.5, "lifetime_ps": 41, "percent_of_heat": 3.2}, {"branch": 3, "at": "q = (1/9, 1/9, 1/5)", "equivalent_wavevectors": 8, "frequency_cm-1": 111, "speed_km_per_s": 6.2, "lifetime_ps": 10, "percent_of_heat": 2.7}], "heat_capacity_weighted_anharmonic_linewidth_percent_of_frequency": 2.1, "cubic_forces_at_classical_thermal_displacements_percent_of_harmonic": 14, "four_phonon_percent_of_heat_carrying_phonons_scattering": 8, "tunnelling_percent_of_conductivity": null}, "ground_state": {"method": "r²SCAN", "program": "dft", "energy_above_hull_meV_per_atom": 79, "magnetic_order": "none"}, "notes_on_the_results": {"notes": ["The conductivity would be 10% higher without four-phonon scattering, and unchanged in the relaxation-time approximation.", "Our own correction for the longest sound waves, which phono3py's mesh samples poorly, gives 20% of the conductivity.", "Tunnelling isn't calculated again for the mean values without four-phonon scattering, with one isotope of each element and in grains, but is held at 0.75 W/(m K).", "By the fitted force constants, the lowest optical mode at Γ is 117 cm⁻¹, moving the atoms mostly perpendicular to c, with 51% of its kinetic energy on Cd and 31% on Zn; and the lowest mode of the waves that double the cell, at Z, is 82 cm⁻¹, moving the atoms mostly perpendicular to c, with 69% of its kinetic energy on Cd, 17% on Mg and 14% on O (10% on O2).", "A separate calculation of its harmonic spectrum, by frozen waves, found no imaginary mode at its own wavevectors."]}, "run_times": {"this_property": ["Drawing of randomly displaced supercells: 2 s on 4 vCPUs (Intel Xeon).", "r²SCAN single point, 32 runs: from 15 s (64 atoms, 4 k-points) to 28 s (80 atoms, 4 k-points) on 4 vCPUs (AMD EPYC), summing to 11 min.", "r²SCAN single point, 40 runs: from 9 s (64 atoms, 2×2×2 k-mesh) to 25 s (80 atoms, 2×2×2 k-mesh) on 16 vCPUs (AMD EPYC), summing to 9.1 min.", "r²SCAN DFPT permittivity and Born charges with their ground state (16 atoms, 64 k-points, further k-points of its own for the field's response): 20 s on 16 vCPUs (AMD EPYC).", "phono3py and FourPhonon, phonon Boltzmann transport with three-phonon scattering and randomly sampled four-phonon processes, after a fit of force constants to given forces (16 atoms, 405 three-phonon q-points): 1.9 min on 16 vCPUs (Intel Xeon).", "Together these used 3.8 vCPU-hours."]}}